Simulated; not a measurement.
{"formula": "La2CoAgC", "space_group": "P4/mmm", "property": "optical response and colour of a metal", "method": {"name": "r²SCAN", "program": "dft", "known_error": "In our tests on 21 metals, its reflectance near 633 nm missed the measured one by 4 percentage points in the median, but by 19 to 28 in copper, TiN and AuAl₂, and in an earlier test by 38 in VN."}, "notes": ["The spectrum is that of independent particles, without local fields or spin–orbit coupling. The free electrons' damping isn't calculated, but taken as 0.1 eV. The transitions between bands are smeared by 0.1 eV, and their lifetimes, which would smooth peaks and dips, are left out.", "A reflectance is a flat surface's at normal incidence, and the colour is that of its mirror reflection in daylight. They and ε are means over polarisations. The film is free-standing and has that mean ε, and the sunlight is AM1.5G. The sphere is far smaller than the wavelength, and a value for a range is a mean over photon energy.", "r²SCAN puts the filled d bands of Ag too high, so any transitions from them begin too low, in a true metal by some tenths of an eV. These are the figures of the magnetic order that is given, and can change much with that order. The plasma energy and colour can be far off if the moments are false. r²SCAN misplaces the f levels of La, so the transitions from or to them are unreliable.", "The lowest plasmon is taken as the first energy at which ε₁ rises through zero with an ε₂ under 2, or under 5 if that zero is sharp. The strongest peak of energy loss can lie far higher. Over 8 eV ε₁ often grazes zero, so the plasmon can be many eV wide, and another zero could have counted. Its energy hasn't been tested against measurement.", "The remaining notes are on the crystal's structure and ground state.", "r²SCAN can give a metal moments that are too large, or that the real one lacks, and can choose the wrong order."], "structure": {"cell": {"a": 5.405, "c": 3.654}, "sites": [["La", "2e", 0, 0.5, 0.5], ["Co", "1a", 0, 0, 0], ["Ag", "1c", 0.5, 0.5, 0], ["C", "1b", 0, 0, 0.5]], "relaxed_in": "r²SCAN", "starting_structure": "a calculated one from the Open Quantum Materials Database"}, "values": {"unscreened_plasma_energy_of_free_electrons_eV": 2.75, "least_unscreened_plasma_energy_over_polarisations_eV": 2.65, "polarisation_of_plasmon_and_onset": "none, as they are those of the mean ε", "lowest_plasmon_eV": 11.49, "interband_onset_eV": null, "reflectance_percent": {"450 nm": 46, "550 nm": 55, "633 nm": 51, "650 nm": 51}, "permittivity_at_633_nm": {"ε1": 0.08, "ε2": 17}, "interband_ε2": {"0.5 eV": 71, "0.75 eV": 27, "1 eV": 20, "1.25 eV": 23, "1.5 eV": 20, "2 eV": 17, "3 eV": 8.6, "5 eV": 5.7}, "colour_CIELAB": {"L*": 78, "a*": -3, "b*": 7, "C*": 8}, "sunlight_absorbed_by_an_opaque_piece_percent": 47, "daylight_through_a_10_nm_film_percent": 29, "width_of_hyperbolic_range_eV": 0.0, "absorption_of_a_small_sphere_in_water_um2_per_um3": {"400 to 700 nm": 21, "700 to 1350 nm": 7.2}, "mean_interband_ε2_from_800_to_2500_nm": 27}, "ground_state": {"method": "r²SCAN", "program": "dft", "energy_above_hull_meV_per_atom": 0, "magnetic_order": "antiferromagnetic"}, "notes_on_the_results": {"notes": ["The free electrons' plasma energy is 2.75 eV (2.8 across c and 2.7 along c). The mean ε₁ first rises through zero at 1.05 eV, but with an ε₂ of 20 that is too damped to count as a plasmon. The lowest zero that is sharp, or has little loss, is the plasmon at 11.49 eV.", "Up to 8 eV, the mean ε₂ of the transitions between bands has a local peak of 5.9 at 6.4 eV. It is already over 1 at 0.3 eV, the lowest energy that is looked at, so no onset is given. A clear window, in which it stays under 1 just above the plasmon, is looked for only where the plasmon lies under 5 eV.", "At 633 nm, by axis, ε is 4.3 + 16i across c and −8.4 + 20i along c. Depending on the polarisation, it reflects 46% across c and 63% along c, a contrast of 17 points.", "The absorption of a small sphere of it in water has no strong, clear peak between 0.5 and 5 eV, but rises to 70 μm² per μm³ by 5 eV. The sphere's plasmon needs ε₁ near −3.5 and a small ε₂.", "From 4.85 eV to 5.98 eV, ε₁ is negative for one polarisation and positive for another, and that is the widest of several such stretches. But to count as hyperbolic it has to be larger in size than ε₂ in both, and no such range is 0.05 eV wide. Within that stretch it comes nearest at 5.36 eV, where ε is 0.63 + 5.1i across c and −1.4 + 4.6i along c."]}, "run_times": {"this_property": ["r²SCAN single point with independent-particle optics (10 atoms, 400 k-points, 100-point k-mesh for the optics, 182 bands, k·p interpolation between the k-points, spin-polarised): 3.4 min on 4 vCPUs (AMD EPYC)."]}}